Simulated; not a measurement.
{"formula": "KNbS2", "space_group": "P6_3/mmc", "property": "point defect", "of": {"defect": "F on S's site"}, "method": {"name": "HSE06 supercell at one k-point, with the atoms held where r²SCAN left them after a search in PBEsol, and corrected for its size", "program": "VASP 6.6.1, with our DFT code for the band gap and the permittivities, and pydefect 0.10.1 for the correction"}, "notes": ["Charges from +1 to −3 were calculated, in a supercell of 72 atoms whose images lie 10.4 Å apart. There, at one mean-value k-point, away from Γ, VASP relaxed 21 defect structures with PBEsol, and then, with r²SCAN, the best at each charge that the defect held. A relaxation stops, often at its first step in the second functional, once it is predicted to gain under 4 meV more in the first or 8 meV in the second, and that gain is counted. One that runs out of steps may have up to 50 meV left. The size correction (after Kumagai and Oba) uses a static permittivity of 7.4 to 13.8 by axis.", "Only the nearest neighbours are listed, so longer bonds may be left out."], "caution": "Some of these results are doubtful; see the notes after them.", "structure": {"cell": {"a": 3.463, "c": 15.542}, "sites": [["K", "2a", 0, 0, 0], ["Nb", "2b", 0, 0, 0.25], ["S", "4f", "1/3", "2/3", 0.1512]], "relaxed_in": "r²SCAN", "starting_structure": "a calculated one from the Materials Project"}, "values": {"host_band_gap_eV": 1.29, "stable_charges": [1, 0, -1, -2], "transition_levels": [{"charges": "+1/0", "above_valence_band_eV": 0.39, "below_conduction_band_eV": 0.89}, {"charges": "0/-1", "above_valence_band_eV": 0.97, "below_conduction_band_eV": 0.32}, {"charges": "-1/-2", "above_valence_band_eV": 1.26, "below_conduction_band_eV": 0.02}]}, "ground_state": {"method": "r²SCAN", "program": "our DFT code", "energy_above_hull_meV_per_atom": 0, "magnetic_order": "none"}, "notes_on_the_results": {"notes": ["VASP then ran HSE06 on four of the defect's structures and on the perfect cell, with the atoms held. Those are the states that were stable in r²SCAN or might become so, and the hybrid hasn't tested any other charge. The valence-band top is the perfect cell's highest level, moved by r²SCAN's step from its k-point to the true top, and the gap of 1.3 eV is HSE06's by our DFT code.", "As the Fermi level rises through the gap, the defect's charge goes from +1 to 0, then −1, then −2. (+1/0) lies 0.39 eV above the valence-band top and 0.89 eV below the conduction-band bottom. (0/−1) lies 0.97 eV above the valence-band top and 0.32 eV below the conduction-band bottom. (−1/−2) lies 1.26 eV above the valence-band top and 0.02 eV below the conduction-band bottom.", "Counting from the valence-band top, the study from r²SCAN's energies, in the same gap, has (+1/0) at 0.43 eV; (0/−1) at 0.91 eV.", "At a charge of +1, it has 3 Nb at 2.40 Å and 1 S at 2.85 Å, where S had 3 Nb at 2.52 Å and 1 S at 3.07 Å. At a charge of 0, with one unpaired electron and 73% of the atoms' spin on one Nb, it has 2 Nb at 2.35 to 2.48 Å, 1 K at 2.76 Å and 1 S at 3.13 Å, where S had 3 Nb at 2.52 Å and 1 S at 3.07 Å (of which 1 Nb is now 3.11 Å away), and lies 0.5 Å off the site. At a charge of −1, it has 3 K at 2.34 Å, where S had 3 Nb at 2.52 Å and 1 S at 3.07 Å (of which 3 Nb are now 3.51 to 3.54 Å away and 1 S is now 4.44 Å away), and lies 1.3 Å off the site. At a charge of −2, with one unpaired electron and 84% of the atoms' spin on three Nb, it has 3 K at 2.32 Å, where S had 3 Nb at 2.52 Å and 1 S at 3.07 Å (of which 3 Nb are now 3.58 to 3.65 Å away and 1 S is now 4.49 Å away), and lies 1.4 Å off the site.", "That near the conduction-band bottom, and at so high a charge, (−1/−2) may not lie in the gap at all, given the error of the correction for the cell's size.", "In r²SCAN another spin lay about as low at a charge of −1. The hybrid wasn't run with that spin, so such a charge may be more stable than it seems here.", "Another form of this crystal is 5 meV per atom lower, so this one may be unstable to a distortion that this supercell can't hold.", "The remaining notes are on the crystal's structure and ground state.", "At its size, the gap in r²SCAN is typically 20 to 40% too narrow, by our tests, and can be under half the real one."], "on_the_method": {"known_error": "Twenty donors' levels were 0.13 eV from measured ones on average, but the eight deeper than 0.1 eV were 0.3 off and the worst 1.2."}}, "run_times": {"this_property": ["Our DFT code, r²SCAN single point (8 atoms, 98 k-points): 5 s on 4 vCPUs (Intel Xeon).", "Our DFT code, HSE06 single point with band energies (8 atoms, 128 k-points, bands at 5 k-points): 59 s on 16 vCPUs (Intel Xeon).", "Our DFT code, r²SCAN single point with band energies (8 atoms, 162 k-points, bands at 4 k-points): 7 s on 4 vCPUs (Intel Xeon).", "Our DFT code, r²SCAN DFPT Γ-point phonons, permittivity and Born charges with their ground state (8 atoms, 162 k-points, further k-points of its own for the field's response): 16 s on 16 vCPUs (AMD EPYC).", "pydefect, finite-size charge corrections, 26 runs: 2 to 3 s each on 4 vCPUs (AMD EPYC), summing to 71 s.", "Its runs, timed or not, include those on the perfect crystal, and the semilocal search for the defect's structures."]}}